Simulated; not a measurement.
{"formula": "Hf4C2SbTe", "space_group": "P-6m2", "property": "relaxed structure and formation energy", "method": {"name": "r²SCAN", "program": "dft", "known_error": "On compounds other than oxides and halides in our tests, it missed measured formation enthalpies by 0.06 eV per atom and volumes by 1.6% on average. Its competing phases and elements may have used any of our builds. Put on one zero, their energies agreed within 0.13 meV per atom in nine of ten, but about one magnetic run in fifty ended in another state."}, "notes": ["A learned potential took the relaxation's first steps, and DFT finished it. No distortion of lower symmetry was looked for, except any that an order of spins or orbitals brings, so the crystal may be unstable against one.", "The values with spin–orbit coupling rest on a further run, with no atom moved. All the others leave it out.", "The hull is built from a list of measured and predicted phases of these elements, in the same method. Most of those were relaxed by a learned potential and then loosely by DFT, which in a few left the potential's cell as it was.", "In our tests the cohesive energies of 22 transition metals missed by 0.4 eV per atom on average, and a compound carries its elements' errors in proportion.", "The states at the Fermi level are averaged over about 0.1 eV.", "A label such as Hf1 counts that element's sites, in the structure's order.", "Our list of phases has no other structure of this formula, so none was compared."], "values": {"formation_energy_eV_per_atom": -0.882, "energy_above_hull_meV_per_atom": 39, "cohesive_energy_eV_per_atom": 6.57, "band_gap_eV": 0.0, "states_at_fermi_level_per_eV_per_atom": 0.3, "unenhanced_sommerfeld_coefficient_mJ_per_K2_per_mol_of_atoms": 0.71, "density_g_per_cm3": 11.74, "volume_Å3_per_atom": 17.46, "magnetic_order": "none", "formation_energy_with_spin_orbit_eV_per_atom": -0.879, "band_gap_with_spin_orbit_eV": 0.0, "states_at_fermi_level_with_spin_orbit_per_eV_per_atom": 0.3, "dimensions_of_bonding": 3, "is_polar": false, "nearest_neighbours_Å": {"Hf–C": 2.32, "Hf–Te": 2.93, "Hf–Sb": 2.97}, "neighbours": {"Hf1": "3 C at 2.32 Å, 3 Te at 2.93 Å and 9 Hf (3 at 3.09 and 6 at 3.48 Å) [HfC₃Te₃ octahedron, angles 73 to 97°]", "Hf2": "3 C at 2.33 Å, 3 Sb at 2.97 Å and 9 Hf (3 at 3.09 and 6 at 3.48 Å)", "C": "6 Hf (3 at 2.32 and 3 at 2.33 Å)", "Sb": "6 Hf at 2.97 Å and 6 Sb at 3.48 Å", "Te": "6 Hf at 2.93 Å and 6 Te at 3.48 Å"}, "lowest_mixture_of_other_formulas": [{"formula": "Hf6C5", "space_group": "C2/m", "share_of_atoms": 0.516, "formation_energy_eV_per_atom": -1.04, "structure_is_from": "Alexandria"}, {"formula": "HfSb", "space_group": "Cmcm", "share_of_atoms": 0.219, "formation_energy_eV_per_atom": -0.624, "structure_is_from": "the Materials Project"}, {"formula": "HfTe2", "space_group": "P-3m1", "share_of_atoms": 0.188, "formation_energy_eV_per_atom": -0.994, "structure_is_from": "the Materials Project"}, {"formula": "Hf3CSb", "space_group": "Cmcm", "share_of_atoms": 0.078, "formation_energy_eV_per_atom": -0.791, "structure_is_from": "Alexandria"}], "energy_above_that_mixture_meV_per_atom": 39}, "structure": {"cell": {"a": 3.478, "c": 13.331}, "sites": [["Hf", "2g", 0, 0, 0.3398], ["Hf", "2h", "1/3", "2/3", 0.164], ["C", "2i", "2/3", "1/3", 0.252], ["Sb", "1a", 0, 0, 0], ["Te", "1d", "1/3", "2/3", 0.5]], "relaxed_in": "r²SCAN", "before_relaxation": {"source": "a calculated one from the Open Quantum Materials Database", "space_group": "P-6m2", "cell": {"a": 3.474, "c": 13.446}, "sites": [["Hf", "2g", 0, 0, 0.3403], ["Hf", "2h", "1/3", "2/3", 0.1653], ["C", "2i", "2/3", "1/3", 0.2526], ["Sb", "1a", 0, 0, 0], ["Te", "1d", "1/3", "2/3", 0.5]]}}, "notes_on_the_results": {"notes": ["Through its 3 C and 3 Te, Hf1 shares a face with 1 Hf, edges with 9 Hf, and corners with 9 Hf (Hf–C/Te–Hf 140 to 180°). Through its 3 C, Hf2 shares edges with 3 Hf, and corners with 9 Hf (Hf–C–Hf 97 to 180°). That count leaves out Sb.", "The formation energy is relative to hcp Hf, graphite, rhombohedral Sb and trigonal Te.", "No lower state came from starting with parallel spins."]}, "run_times": {"relaxation_and_ground_state": ["The learned potential PET-MAD, first guess at the structure, which DFT may not use (8 atoms): 15 s on 4 vCPUs (AMD EPYC).", "r²SCAN single point, 5 runs (8 atoms): from 13 s (98 k-points, spin-polarised) to 25 s (784 k-points) on 4 vCPUs (AMD EPYC), summing to 92 s.", "r²SCAN relaxation (8 atoms, 363 k-points, 6 steps): 26 s on 4 vCPUs (AMD EPYC).", "r²SCAN relaxation (8 atoms, 784 k-points, 3 steps): 13 s on 16 vCPUs (AMD EPYC).", "r²SCAN single point with band energies (8 atoms, 363 k-points, bands at 144 k-points): 30 s on 4 vCPUs (AMD EPYC).", "r²SCAN single point with density of states (8 atoms, 243 k-points, 1,944-point k-mesh for the density of states): 20 s on 4 vCPUs (AMD EPYC).", "r²SCAN+SOC single point with density of states (8 atoms, 243 k-points, 1,944-point k-mesh for the density of states): 29 s on 16 vCPUs (AMD EPYC).", "Together these used 23 vCPU-minutes."]}}